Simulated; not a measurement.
{"formula": "MoMnPt2", "space_group": "P4/mmm", "property": "orbital make-up of the electronic states", "method": {"name": "r²SCAN, with Löwdin's projections of the states", "program": "our DFT code", "known_error": "In our tests on 61 crystals, our DFT code and VASP agreed within 0.05 eV on a centre and 1 point on a share nine times in ten, but another choice of orbitals often changes a share by 10 to 60% of itself, and typically moves a centre by 0.1 eV, or by 0.3 for an early metal's d and 0.7 for a metal's p."}, "notes": ["Our DFT code projects the states on free atoms' orbitals, made orthogonal by Löwdin's method, and our own script averages over energy, so counts and shares are approximate.", "A shell's centre is the mean energy of the middle 80% of its filled states, over all its element's atoms, and its marks are the means around their 10% and 90% points. Its count includes its share of the bonds, so a formally empty shell has one too.", "Energies are from the Fermi level, and states are counted down to −12 eV, or −17 for Mo 4d. A shell may have gaps between its marks, so its centre is a mean and needn't be a level. Weight in a distant band can pull a mark far out, and the centre too.", "Densities of states are of both spins, and are converged to about 5%, except beside narrow peaks and in dips. Those at the Fermi level are averaged over about 0.1 eV, so beside a steep edge they take in its tail.", "The rest of the states lies in shells that aren't named, such as most elements' outer s, or in no orbital, as between the atoms. Most metals' empty p shells aren't projected on, so their neighbours' counts and shares take in part of that weight.", "These states are calculated without spin–orbit coupling, which would split Pt 5d.", "The remaining notes are on the crystal's structure and ground state.", "r²SCAN can give a metal moments that are too large, or that the real one lacks, and can choose the wrong order."], "structure": {"cell": {"a": 2.765, "c": 7.82}, "sites": [["Mo", "1a", 0, 0, 0], ["Mn", "1b", 0, 0, 0.5], ["Pt", "2h", 0.5, 0.5, 0.2537]], "relaxed_in": "r²SCAN", "starting_structure": "a calculated one from the Alexandria database"}, "values": {"filled_shells": {"Mo 4d": {"electrons_per_atom": 5.2, "centre_eV": -2.96, "lower_mark_eV": -6.1, "upper_mark_eV": -0.7}, "Mn 3d": {"electrons_per_atom": 5.5, "centre_eV": -3.44, "lower_mark_eV": -5.6, "upper_mark_eV": -1.5}, "Pt 5d": {"electrons_per_atom": 8.9, "centre_eV": -4.16, "lower_mark_eV": -6.2, "upper_mark_eV": -1.8}}, "states_at_the_fermi_level_per_eV_per_atom": 0.38, "mean_states_per_eV_per_atom_in_ranges_from_the_fermi_level": {"−1.5 to 0 eV": 0.63, "−0.3 to 0 eV": 0.4, "0 to 0.3 eV": 0.43, "0 to 1.5 eV": 0.74}, "shares_at_the_fermi_level_percent": {"Mo 4d": 35, "Pt 5d": 33, "Mn 3d": 17, "the rest": 14}, "states_at_the_fermi_level_per_eV_per_atom_of_its_element": {"Mo 4d": 0.54, "Mn 3d": 0.26, "Pt 5d": 0.25}}, "ground_state": {"method": "r²SCAN", "program": "our DFT code", "energy_above_hull_meV_per_atom": 40, "magnetic_order": "antiferromagnetic"}, "notes_on_the_results": {"notes": ["Within 1.5 eV of the Fermi level the density of states, per eV and atom and averaged over about 0.1 eV, is highest (1.47) at +1.40 eV. Within 1.5 eV of the Fermi level it is lowest (0.38) at −0.35 eV."]}, "run_times": {"this_property": ["Our DFT code, r²SCAN single point with density of states (8 atoms, 405 k-points, 2,601-point k-mesh for the density of states, spin-polarised): 17 s on 16 vCPUs (AMD EPYC)."]}}